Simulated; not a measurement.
{"formula": "ZrNi8Zn3", "space_group": "P3m1", "property": "electric field gradients and quadrupole couplings", "method": {"name": "r²SCAN", "program": "our DFT code", "known_error": "In our tests on 74 crystals, none a known magnet or with a U, 83 quadrupole couplings lay typically 10% from the measured ones, but small ones can be far off, and in four salts with nearly degenerate d orbitals Fe's Mössbauer splittings were mostly 1.6 to 3 times too large."}, "notes": ["The gradients are for atoms at rest. Vzz is the tensor's principal value of largest size. A coupling is the size of eQVzz/h, for the isotope's tabulated quadrupole moment Q (Stone, IAEA, INDC(NDS)-0833, 2021). A site's number counts its element's sites in the structure's order.", "The gradient at Ni1, Ni2, Ni3 and Ni4 is less sure than the known error says. In our repeats of gradients over 0.3 × 10²¹ V/m² that passed our other checks, our DFT code's and VASP's sizes differed by over a quarter at 17 of 48 sites of Ni and 12 of 44 of Ir, against 4% of all others.", "The gradients are those of the magnetic state, whose order, uneven filling of the orbitals or slight distortion can give a site a gradient or an asymmetry that the structure's symmetry forbids. Where it makes a site's atoms differ, the largest is given. An NQR line leaves out the hyperfine field of that order, which would split it."], "caution": "Some of these results are doubtful; see the notes after them.", "structure": {"cell": {"a": 4.705, "c": 7.664}, "sites": [["Zr", "1a", 0, 0, 0], ["Ni", "1b", "1/3", "2/3", 0.0745], ["Ni", "1b", "1/3", "2/3", 0.5748], ["Ni", "3d", 0.1647, 0.8353, 0.3256], ["Ni", "3d", 0.5027, 0.4973, 0.8205], ["Zn", "1a", 0, 0, 0.6205], ["Zn", "1c", "2/3", "1/3", 0.1563], ["Zn", "1c", "2/3", "1/3", 0.5165]], "relaxed_in": "r²SCAN", "starting_structure": "a calculated one from the Alexandria database"}, "values": {"sites": {"Zr": {"Vzz_1e21_V_per_m2": -1.94, "asymmetry": 0.0, "isotope": "91Zr", "quadrupole_coupling_size_MHz": 8.27, "highest_NQR_line_MHz": 2.48}, "Ni1": {"Vzz_1e21_V_per_m2": -1.53, "asymmetry": 0.0, "isotope": "61Ni", "quadrupole_coupling_size_MHz": 5.99, "highest_NQR_line_MHz": 3.0}, "Ni2": {"Vzz_1e21_V_per_m2": -0.21, "asymmetry": 0.0, "isotope": "61Ni", "quadrupole_coupling_size_MHz": 0.817, "highest_NQR_line_MHz": 0.408}, "Ni3": {"Vzz_1e21_V_per_m2": -3.0, "asymmetry": 0.33, "isotope": "61Ni", "quadrupole_coupling_size_MHz": 11.8, "highest_NQR_line_MHz": 5.99}, "Ni4": {"Vzz_1e21_V_per_m2": -4.52, "asymmetry": 0.03, "isotope": "61Ni", "quadrupole_coupling_size_MHz": 17.7, "highest_NQR_line_MHz": 8.85}, "Zn1": {"Vzz_1e21_V_per_m2": -2.59, "asymmetry": 0.0, "Vzz_axis": "along c (towards a neighbouring Zr)", "isotope": "67Zn", "quadrupole_coupling_size_MHz": 7.64, "highest_NQR_line_MHz": 2.29}, "Zn2": {"Vzz_1e21_V_per_m2": 1.25, "asymmetry": 0.0, "Vzz_axis": "along c (towards a neighbouring Zn)", "isotope": "67Zn", "quadrupole_coupling_size_MHz": 3.69, "highest_NQR_line_MHz": 1.11}, "Zn3": {"Vzz_1e21_V_per_m2": -0.68, "asymmetry": 0.0, "Vzz_axis": "along c (towards a neighbouring Zn)", "isotope": "67Zn", "quadrupole_coupling_size_MHz": 1.99, "highest_NQR_line_MHz": 0.598}}}, "ground_state": {"method": "r²SCAN", "program": "our DFT code", "energy_above_hull_meV_per_atom": 103, "magnetic_order": "ferromagnetic", "kind_of_order_is_decided_in_this_method": false}, "notes_on_the_results": {"notes": ["At Zr, Ni1, Ni2, Ni3 and Ni4, a coarser mesh of k-points may change the gradient by up to a quarter, or by 0.04 × 10²¹ V/m² where it is small.", "The remaining notes are on the crystal's structure and ground state.", "The magnetic order is undecided, since the lowest states are too close to rank with confidence. DFT often gives a metal weak moments that the real one lacks, so this one's may not be real."]}, "run_times": {"this_property": ["Our DFT code, r²SCAN single point with electric field gradients, 2 runs (12 atoms, spin-polarised): 83 s (1,728 k-points) and 98 s (756 k-points) on 16 vCPUs."]}}